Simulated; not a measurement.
{"formula": "TmBi2O4I", "space_group": "P4/mmm", "property": "lattice thermal conductivity", "of": {"temperature_K": 600}, "method": {"name": "the phonons' Boltzmann equation with three-phonon, four-phonon and isotope scattering, and wave-like tunnelling between branches, on forces from r²SCAN", "program": "Our DFT code, phono3py 4.13 and FourPhonon 1.3, with our own scripts for the force constants", "known_error": "In our test of r²SCAN near 300 K on 7 crystals with such strongly damped phonons, it was typically a factor of 1.4 from the measured value, and mostly too low."}, "notes": ["The conductivity is a mean over directions, for the perfect lattice as it is at 0 K, whether or not that survives to this temperature.", "The force constants were fitted to the forces in 90 randomly displaced supercells, with Born charges found by perturbation theory in our DFT code with r²SCAN.", "The strongest bonds set the cubic forces' share, which says little of a loosely held atom.", "The carriers' medians are weighted by the heat that each mode carries, and that of the free path needn't be the product of the other two. These medians follow whichever modes still carry the heat, so more scattering can raise them.", "The carriers' speed along a direction is only its part that way, and the figures that name no direction are of the mean.", "Branches are counted from the lowest at each wavevector.", "The phonons' mesh has 1,125 wavevectors, and a listed mode's share of the heat is that of all its equivalent wavevectors together. The modes nearest Γ also stand for the longer waves that the mesh misses, so their shares, and those of the lowest frequencies, depend on the mesh. The four-phonon rates are sampled at random, so the lifetime and share of a mode that is scattered mostly that way can be far off.", "Tunnelling between branches is in the conductivity, and is left out of the shares of the heat and of the medians.", "The 4f levels of Tm, which scatter phonons and hold heat in a real crystal, are left out.", "Wavevectors q are in the reciprocal axes of the conventional cell.", "The vibrations are calculated without spin–orbit coupling, which can shift them with such heavy atoms.", "Our tests of these vibrations against measurement had no crystal with a partly filled 4f shell in the core.", "The remaining notes are on the crystal's structure and ground state.", "Tm is calculated as trivalent, with its 4f electrons held in the core, so their moment and levels are left out. Its PAW file is pslibrary's, regenerated with an added f projector that was set by agreement with VASP.", "Tm's empty 4f level may really lie below the conduction band, and narrow the gap.", "The gap in r²SCAN is typically 20 to 30% too narrow, by our tests.", "With spin–orbit coupling a gap in r²SCAN is usually too narrow, so it needn't be nearer the real one than the gap without.", "The ground state's values with spin–orbit coupling are our DFT code's without it, plus the changes that VASP finds in r²SCAN, since our DFT code can't add it with our PAW files that hold 4f electrons in the core."], "caution": "Some of these results are doubtful; see the notes after them.", "structure": {"cell": {"a": 3.879, "c": 9.663}, "sites": [["Tm", "1a", 0, 0, 0], ["Bi", "2h", 0.5, 0.5, 0.2527], ["O", "4i", 0, 0.5, 0.1383], ["I", "1b", 0, 0, 0.5]], "relaxed_in": "r²SCAN", "starting_structure": "a measured one from the Crystallography Open Database"}, "values": {"conductivity_W_per_m_K": 2.5, "conductivity_by_axis_W_per_m_K": {"a": 3.5, "b": 3.5, "c": 0.74}, "isotopically_pure_conductivity_W_per_m_K": 2.5, "conductivity_in_100_nm_grains_W_per_m_K": 2.2, "conductivity_by_axis_within_one_100_nm_grain_W_per_m_K": {"a": 3.0, "b": 3.0, "c": 0.58}, "frequency_below_which_heat_is_carried_in_100_nm_grains_cm-1": {"50%": 70, "90%": 323}, "percent_of_heat_by_the_lowest_three_branches_in_100_nm_grains": 48, "lattice_thermal_diffusivity_mm2_per_s": 1.2, "isochoric_heat_capacity_MJ_per_m3_K": 2.19, "heat_carriers": {"median_free_path_nm": 6.8, "median_speed_km_per_s": 1.9, "median_lifetime_ps": 4.0, "percent_of_heat_capacity_that_carries_half_the_heat": 3.8}, "heat_carriers_along_the_best_direction": {"median_speed_km_per_s": 1.7, "median_lifetime_ps": 3.7, "percent_of_heat_capacity_that_carries_half_the_heat": 2.7}, "heat_carriers_along_the_worst_direction": {"median_speed_km_per_s": 1.6, "median_lifetime_ps": 19, "percent_of_heat_capacity_that_carries_half_the_heat": 0.11}, "frequency_below_which_heat_is_carried_cm-1": {"50%": 63, "90%": 313}, "percent_of_heat_by_frequency_cm-1": {"0 to 50": 41, "50 to 100": 35, "100 to 150": 6, "150 to 200": 1, "200 to 250": 1, "250 to 300": 4, "300 to 350": 5, "350 to 400": 3, "over 400": 4}, "percent_of_heat_by_branch": {"1": 14, "2": 24, "3": 17, "4": 7, "5": 5, "6": 5, "7 to 24": 29}, "modes_that_carry_the_most_heat": [{"branch": 2, "at": "q = (1/15, 0, 0)", "equivalent_wavevectors": 4, "frequency_cm-1": 17, "speed_km_per_s": 2.9, "lifetime_ps": 56, "percent_of_heat": 3.6}, {"branch": 3, "at": "q = (1/15, 0, 0)", "equivalent_wavevectors": 4, "frequency_cm-1": 25, "speed_km_per_s": 4.3, "lifetime_ps": 24, "percent_of_heat": 3.4}, {"branch": 1, "at": "q = (1/15, 0, 1/5)", "equivalent_wavevectors": 8, "frequency_cm-1": 19, "speed_km_per_s": 2.0, "lifetime_ps": 40, "percent_of_heat": 2.4}, {"branch": 2, "at": "q = (1/15, 0, 1/5)", "equivalent_wavevectors": 8, "frequency_cm-1": 21, "speed_km_per_s": 2.5, "lifetime_ps": 18, "percent_of_heat": 1.8}, {"branch": 2, "at": "q = (1/15, 1/15, 0)", "equivalent_wavevectors": 4, "frequency_cm-1": 18, "speed_km_per_s": 2.2, "lifetime_ps": 54, "percent_of_heat": 1.7}, {"branch": 3, "at": "q = (1/15, 0, 1/5)", "equivalent_wavevectors": 8, "frequency_cm-1": 30, "speed_km_per_s": 3.4, "lifetime_ps": 9.7, "percent_of_heat": 1.7}, {"branch": 3, "at": "q = (1/15, 1/15, 0)", "equivalent_wavevectors": 4, "frequency_cm-1": 38, "speed_km_per_s": 4.2, "lifetime_ps": 14, "percent_of_heat": 1.7}, {"branch": 2, "at": "q = (2/15, 1/15, 1/5)", "equivalent_wavevectors": 16, "frequency_cm-1": 33, "speed_km_per_s": 2.4, "lifetime_ps": 13, "percent_of_heat": 1.6}], "heat_capacity_weighted_anharmonic_linewidth_percent_of_frequency": 7.9, "cubic_forces_at_classical_thermal_displacements_percent_of_harmonic": 22, "four_phonon_percent_of_heat_carrying_phonons_scattering": 16, "tunnelling_percent_of_conductivity": 13}, "ground_state": {"method": "r²SCAN", "program": "our DFT code", "energy_above_hull_meV_per_atom": 0, "magnetic_order_without_4f_moments": "none"}, "notes_on_the_results": {"notes": ["The conductivity would be 24% higher without four-phonon scattering, and 1% lower in the relaxation-time approximation.", "Our own correction for the longest sound waves, which phono3py's mesh samples poorly, gives 7% of the conductivity.", "The grains' walls are taken to scatter every phonon. The conductivity in grains includes 0.33 W/(m K) of tunnelling, which was calculated again with the walls' scattering added to the modes' widths. The values by axis within one grain include tunnelling.", "Tunnelling isn't calculated again for the mean values without four-phonon scattering and with one isotope of each element, but is held at 0.33 W/(m K).", "By the fitted force constants, the lowest optical mode at Γ is 58 cm⁻¹, moving the atoms mostly perpendicular to c, with 95% of its kinetic energy on Bi; and the lowest mode of the waves that double the cell, at Z, is 24 cm⁻¹, moving the atoms mostly perpendicular to c, with 66% of its kinetic energy on Bi and 26% on Tm. Under 40 cm⁻¹ the fit can be off by tens of cm⁻¹, and can hide a weak instability. A mode can be low because its atoms are heavy, so these shares needn't show which atom is held most loosely.", "At 600 K its phonons are strongly damped. Heat then also shifts their frequencies, which is left out, and can change the value by a third or more.", "A separate calculation of its harmonic spectrum, by frozen waves, found no imaginary mode at its own wavevectors.", "The remaining notes are on the crystal's structure and ground state.", "The ground state's band edges weren't searched for again with spin–orbit coupling, so its gap with that may be too wide."]}, "run_times": {"this_property": ["Drawing of randomly displaced supercells: 1 s on 4 vCPUs (AMD EPYC).", "Our DFT code, r²SCAN single point, 64 runs: from 13 s (24 atoms, 12 k-points) to 43 s (32 atoms, 15 k-points) on 4 vCPUs (AMD EPYC), summing to 30 min.", "Our DFT code, r²SCAN single point, 30 runs: from 11 s (24 atoms, 45 k-points) to 28 s (40 atoms, 3×3×3 k-mesh) on 16 vCPUs (AMD EPYC), summing to 7.5 min.", "Our DFT code, r²SCAN DFPT permittivity and Born charges with their ground state (8 atoms, 100 k-points, 400-point k-mesh for the field's response in a reduced basis, 1,176-point k-mesh for the sum of the electric susceptibility): 2.3 min on 4 vCPUs (AMD EPYC).", "phono3py and FourPhonon, phonon Boltzmann transport with three-phonon scattering and randomly sampled four-phonon processes, after a fit of force constants to given forces (8 atoms, 1,125 three-phonon q-points): 2.3 min on 16 vCPUs (Intel Xeon).", "Together these used 4.8 vCPU-hours."]}}